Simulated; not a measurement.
{"formula": "Zr4ZnC3", "space_group": "P6_3/mmc", "property": "relaxed structure and formation energy", "method": {"name": "r²SCAN", "program": "dft", "known_error": "On alloys and other crystals with few anions or none in our tests, it missed measured formation enthalpies by 0.05 eV per atom and volumes by 1.5% on average. Its competing phases and elements may have used any of our builds. Put on one zero, their energies agreed within 0.13 meV per atom in nine of ten, but about one magnetic run in fifty ended in another state."}, "notes": ["A learned potential took the relaxation's first steps, and DFT finished it. No distortion of lower symmetry was looked for, except any that an order of spins or orbitals brings, so the crystal may be unstable against one.", "The hull is built from a list of measured and predicted phases of these elements, in the same method. Most of those were relaxed by a learned potential and then loosely by DFT, which in a few left the potential's cell as it was.", "In our tests the cohesive energies of 22 transition metals missed by 0.4 eV per atom on average, and a compound carries its elements' errors in proportion.", "The states at the Fermi level are averaged over about 0.1 eV.", "A label such as Zr1 counts that element's sites, in the structure's order.", "The formation energy is relative to ω-Zr (lower in r²SCAN than its usual form), hcp Zn and graphite.", "Our list of phases has no other structure of this formula, so none was compared."], "values": {"formation_energy_eV_per_atom": -0.816, "energy_above_hull_meV_per_atom": 51, "cohesive_energy_eV_per_atom": 6.7, "band_gap_eV": 0.0, "states_at_fermi_level_per_eV_per_atom": 0.32, "unenhanced_sommerfeld_coefficient_mJ_per_K2_per_mol_of_atoms": 0.75, "density_g_per_cm3": 6.4, "volume_Å3_per_atom": 15.13, "magnetic_order": "none", "dimensions_of_bonding": 3, "is_polar": false, "nearest_neighbours_Å": {"Zr–C": 2.26, "Zr–Zn": 3.01}, "neighbours": {"Zr1": "3 C at 2.26 Å, 3 Zn at 3.01 Å and 9 Zr (3 at 3.27 and 6 at 3.34 Å)", "Zr2": "6 C (3 at 2.33 and 3 at 2.42 Å) and 12 Zr (3 at 3.26, 3 at 3.27 and 6 at 3.34 Å) [ZrC₆ octahedron]", "Zn": "6 Zr at 3.01 Å and 6 Zn at 3.34 Å [anticuboctahedron]", "C1": "6 Zr at 2.33 Å", "C2": "6 Zr (3 at 2.26 and 3 at 2.42 Å)"}, "lowest_mixture_of_other_formulas": [{"formula": "Zr6C5", "space_group": "C2/m", "share_of_atoms": 0.821, "formation_energy_eV_per_atom": -0.975, "structure_is_from": "Alexandria"}, {"formula": "ZrZn2", "space_group": "Fd-3m", "share_of_atoms": 0.123, "formation_energy_eV_per_atom": -0.374, "structure_is_from": "the Materials Project"}, {"formula": "Zr6Zn23C", "space_group": "Fm-3m", "share_of_atoms": 0.056, "formation_energy_eV_per_atom": -0.362, "structure_is_by_analogy": true}], "energy_above_that_mixture_meV_per_atom": 51}, "structure": {"cell": {"a": 3.34, "c": 25.065}, "sites": [["Zr", "4e", 0, 0, 0.158], ["Zr", "4f", "1/3", "2/3", 0.0525], ["Zn", "2c", "1/3", "2/3", 0.25], ["C", "2a", 0, 0, 0], ["C", "4f", "1/3", "2/3", 0.6112]], "relaxed_in": "r²SCAN", "before_relaxation": {"source": "a calculated one from the Open Quantum Materials Database", "space_group": "P6_3/mmc", "cell": {"a": 3.348, "c": 25.083}, "sites": [["Zr", "4e", 0, 0, 0.158], ["Zr", "4f", "1/3", "2/3", 0.0526], ["Zn", "2c", "1/3", "2/3", 0.25], ["C", "2a", 0, 0, 0], ["C", "4f", "1/3", "2/3", 0.6113]]}}, "notes_on_the_results": {"notes": ["Through its 3 C, Zr1 shares edges with 3 Zr, and corners with 9 Zr (Zr–C–Zr 95 to 174°). Through its 6 C, Zr2 shares edges with 12 Zr, and corners with 6 Zr (Zr–C–Zr 174 to 180°). That count leaves out Zn.", "No lower state came from starting with parallel spins."]}, "run_times": {"relaxation_and_ground_state": ["The learned potential PET-MAD, first guess at the structure, which DFT may not use (16 atoms): 10 s on 4 vCPUs (Intel Xeon).", "r²SCAN single point, 5 runs (16 atoms): from 11 s (49 k-points, spin-polarised) to 23 s (242 k-points, spin-polarised, light settings) on 4 vCPUs (AMD EPYC), summing to 86 s.", "r²SCAN relaxation (16 atoms, 242 k-points, 6 steps): 13 s on 16 vCPUs (AMD EPYC).", "r²SCAN single point with band energies (16 atoms, 288 k-points, bands at 106 k-points): 12 s on 16 vCPUs (AMD EPYC).", "Together these used 13 vCPU-minutes."]}}